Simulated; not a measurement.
{"formula": "Zr2Ta3Ru", "space_group": "P6_3/mmc", "property": "Mössbauer parameters", "of": {"nucleus": "99Ru"}, "method": {"name": "r²SCAN", "program": "dft", "known_error": "In our tests its isomer shifts missed 11 measured ones by 0.06 mm/s on average, of a range of 1.9."}, "notes": ["The parameters are for atoms at rest. Velocities are for the γ ray of 89.4 keV. The coupling is eQVzz, for the excited level's tabulated quadrupole moment Q of +231 mb (Stone, IAEA, INDC(NDS)-0833, 2021).", "The isomer shift is against Ru metal, from the density at the nucleus by a straight line that is fitted to the measured shifts of 11 sites. Four of those are complex ions, which we calculated in salts of our own choice. We haven't compared this nucleus's calculated couplings with measured ones.", "Spin–orbit coupling is left out, which can move the gradients at and beside Ta. In our tests it moved some heavy elements' by next to nothing, and Bi's in Bi₂Se₃ by over half."], "values": {"sites": {"Ru": {"isomer_shift_mm_per_s": 0.23, "quadrupole_coupling_mm_per_s": 0.38, "Vzz_1e21_V_per_m2": 4.94, "asymmetry": 0, "Vzz_axis": "along c"}}}, "structure": {"cell": {"a": 5.616, "c": 8.469}, "sites": [["Zr", "4f", "1/3", "2/3", 0.0607], ["Ta", "6h", 0.8322, 0.6644, 0.25], ["Ru", "2a", 0, 0, 0]], "relaxed_in": "r²SCAN", "starting_structure": "a guess, made by putting other elements into another crystal's structure, and relaxing or resizing it with learned potentials"}, "ground_state": {"method": "r²SCAN", "program": "dft", "energy_above_hull_meV_per_atom": 0, "magnetic_order": "none"}, "notes_on_the_results": {"notes": ["By Löwdin's projections, Ru's d orbitals hold 7.31 electrons, and dxy + dx²−y² − (dxz + dyz)/2 − dz² is −0.07, with z along the axis of Vzz. These counts move charge from anions to cations, so they compare only between sites with like neighbours, and to about 0.03 electron. A positive imbalance makes Vzz more positive, but uneven p orbitals, which aren't counted, often outweigh it."]}, "run_times": {"this_property": ["r²SCAN single point with electric field gradients (12 atoms, 1,152 k-points): 10 s on 16 vCPUs (AMD EPYC).", "r²SCAN single point with electric field gradients (12 atoms, 486 k-points): 18 s on 4 vCPUs (AMD EPYC).", "r²SCAN single point (12 atoms, 486 k-points): 27 s on 4 vCPUs (AMD EPYC).", "Together these used 5.7 vCPU-minutes."]}}